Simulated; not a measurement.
{"material": "amorphous Hf₈₂Sc₁₂Si₆ oxynitride with 30% N", "nominal_atomic_percent": {"Hf": 30.52, "N": 18.83, "O": 43.95, "Sc": 4.47, "Si": 2.23}, "how_its_cells_were_made": "The learned potential PET-MAD-S 1.6 cooled 6 melts of about 100 atoms (starting temperature 4300 to 4500 K) at 95 to 880 K/ps, with its pressure corrected to DFT's, to 45% of their starting temperature, and then to 300 K in a few ps. VASP, in r²SCAN+rVV10 without spin, then relaxed each glass's atoms and volume at 0 K. Springs kept the hot anions from pairing. So fast a quench leaves more disorder than a real glass has, and the composition may really crystallise or unmix.", "cell": "Number 5 of 6. One cell's values scatter about the glass's.", "atoms_in_the_cell": {"Hf": 31, "N": 19, "O": 45, "Sc": 5, "Si": 2}, "structure": {"method": "A learned potential's quench, last relaxed in r²SCAN+rVV10 by our DFT code.", "cubic_cell_side_angstrom": 10.883, "positions_angstrom": {"Hf": [[10.34, 1.94, 2.39], [7.04, 6.45, 8.33], [6.17, 0.66, 6.05], [4.01, 6.28, 7.18], [8.9, 0.04, 4.72], [7.44, 7.62, 2.48], [0.04, 2.14, 6.21], [1.45, 6.71, 9.36], [4.95, 3.31, 7.19], [2.66, 0.62, 7.06], [7.53, 4.07, 1.44], [2.94, 3.18, 4.93], [10.59, 4.81, 4.05], [2.16, 3.1, 1.4], [7.88, 3.02, 4.51], [1.71, 3.49, 8.79], [10.36, 8.08, 3.8], [9.92, 3.22, 10.23], [1.24, 0.36, 10.68], [1.98, 0.0, 3.54], [3.21, 9.2, 9.29], [4.6, 9.83, 1.43], [4.66, 6.4, 0.69], [4.86, 0.92, 9.77], [9.07, 0.37, 8.51], [8.42, 3.21, 7.5], [1.94, 7.9, 1.6], [8.27, 0.32, 0.83], [6.78, 8.79, 10.36], [10.59, 5.75, 1.11], [5.39, 1.55, 2.96]], "N": [[4.06, 4.79, 5.65], [6.15, 0.38, 1.44], [1.11, 2.43, 10.48], [1.33, 1.12, 1.92], [0.46, 3.94, 2.17], [2.94, 0.46, 9.22], [3.72, 7.24, 2.35], [9.83, 2.02, 4.3], [7.03, 1.05, 4.23], [6.73, 3.0, 6.28], [0.39, 7.43, 0.24], [8.82, 2.35, 1.08], [0.7, 0.46, 7.37], [3.55, 4.64, 0.6], [9.01, 1.36, 6.59], [10.1, 10.88, 10.46], [8.48, 2.24, 9.23], [10.76, 3.4, 7.94], [4.91, 9.81, 10.26]], "O": [[8.74, 4.39, 3.17], [8.48, 5.05, 8.34], [6.29, 7.14, 4.11], [1.06, 3.92, 5.17], [3.9, 0.03, 3.05], [5.68, 7.54, 7.18], [9.61, 9.37, 8.12], [4.15, 2.03, 0.6], [7.61, 10.13, 6.29], [2.72, 2.68, 7.11], [5.3, 9.72, 5.24], [3.47, 2.89, 3.06], [0.1, 7.13, 7.97], [6.53, 5.9, 1.67], [3.96, 9.8, 7.39], [4.19, 3.07, 9.24], [2.75, 7.7, 7.97], [10.49, 9.59, 5.21], [8.98, 4.88, 0.24], [8.18, 7.7, 9.45], [0.59, 4.96, 10.14], [1.16, 9.2, 9.33], [0.78, 6.51, 2.82], [9.27, 6.88, 2.37], [10.49, 6.6, 5.1], [3.71, 7.57, 5.48], [5.49, 5.06, 8.0], [1.07, 9.14, 3.0], [8.16, 7.02, 6.68], [1.7, 1.4, 4.97], [2.55, 9.93, 5.43], [2.57, 9.77, 0.8], [4.39, 1.71, 5.44], [7.45, 10.61, 9.69], [5.9, 8.33, 1.35], [5.43, 1.29, 7.89], [3.06, 7.42, 10.6], [6.39, 3.31, 3.01], [8.35, 8.78, 3.97], [9.28, 4.23, 5.72], [9.33, 0.07, 2.58], [8.27, 9.0, 0.88], [6.14, 3.69, 0.02], [2.62, 5.25, 8.38], [5.73, 7.01, 9.92]], "Sc": [[9.78, 5.92, 6.96], [9.96, 8.74, 10.06], [4.49, 6.36, 4.05], [0.37, 9.22, 7.19], [6.98, 8.29, 5.7]], "Si": [[4.55, 3.51, 10.78], [3.92, 9.15, 5.86]]}}, "density": {"method": "The volume that VASP's r²SCAN+rVV10 gave after the learned potential's quench.", "known_error": "It was 4% from the measured density (root mean square) in 45 oxide glasses and dense films.", "g_per_cm3": 8.76}, "thermal_conductivity": {"method": "Calculated by the harmonic theory of Allen and Feldman, in r²SCAN+rVV10 without spin, by our plane-wave PAW DFT code. That relaxed the cell's atoms again at its volume, to 0.003 eV/Å, and found its force constants by perturbation theory, at 500 eV and Γ. They were interpolated to 4×4×4 wavevectors, with the long-ranged forces of the Born charges. A mode's diffusivity sums its couplings to the others by the heat flux, and we gave that sum's delta function a Gaussian's standard deviation of 1.1 meV, which is four spacings of the lower half of the modes. The modes have Bose–Einstein statistics, and the structure is frozen at every temperature. Anharmonicity, the long free paths of sound waves, any electrons' heat and a film's interfaces are left out.", "known_error": "It usually reads low, and it failed its check on films. For about 55 bulk oxide glasses at room temperature, it gave a median 0.8 of the measured value, and 0.65 to 1.1 for eight in ten. About a quarter of those were measured as diffusivities, which we multiplied by our own heat capacities. For 19 oxide and nitride films the median was 0.8 too, but that range was 0.5 to 1.6, and it predicted the changes between one laboratory's films no better than assuming none. In–Zn and In–Ga–Zn oxides read 0.45 to 0.75, and no oxide of Hf or Zr could be checked. Other temperatures are nearly unchecked, and the cold values can be much lower still, as Si₃N₄'s was at 100 K.", "cautions": ["Some of these results are doubtful; see the notes after them."], "at_300_k_w_per_m_k": 0.793, "along_x_y_and_z_at_300_k_w_per_m_k": [0.799, 0.778, 0.803], "by_temperature_w_per_m_k": {"100 K": 0.391, "150 K": 0.536, "200 K": 0.649, "250 K": 0.733, "300 K": 0.793, "400 K": 0.87, "500 K": 0.913, "600 K": 0.94}, "notes_on_the_results": {"cautions": ["In this cell, some interpolated modes away from Γ are imaginary, and are left out."]}}, "dielectric_response": {"method": "Perturbation theory in r²SCAN+rVV10 by our DFT code, on a shifted 2×2×2 mesh, with the ions' part from the harmonic modes at Γ. One soft mode can dominate that part in a cell.", "known_error": "These weren't themselves checked against measurements. In 356 oxide cells both constants were a median 2% above those of a method in VASP, whose static constant erred by about 25% against measured oxides. That one was 1.6 to 1.8 times too high for five of nine films with much La or Zr, and only 0.4 to 0.6 of the four highest measured constants, those of Nb₂O₅, SrTa₂O₆, LaLuO₃ and a bismuth borate.", "electronic_dielectric_constant": 5.17, "static_dielectric_constant": 31.7, "mean_born_charges_e": {"Hf": 4.82, "N": -3.16, "O": -2.57, "Sc": 3.91, "Si": 3.47}}, "notes_on_the_results": {"remarks": ["2 of the 6 melts showed Bragg peaks at first, and ended amorphous only when cooled again, faster."]}, "run_times": ["r²SCAN+rVV10 relaxation, perturbation theory with a field and Allen–Feldman sums in our DFT code (102 atoms): 885 s on 16 vCPUs (AMD EPYC)."]}